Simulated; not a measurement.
{"film": "amorphous InGaZnO₄", "defect": "one added H", "method": "Plane-wave PAW DFT in VASP 6.6.1, with the potentials In_d, Ga_d_GW, Zn, O and H, at 450 eV, in a periodic amorphous cell of about 72 metal atoms, made self-consistent at the one k-point (¼, ¼, ¼). Each run begins with a rough one in PBEsol, which in a charged cell gives a BRMIX warning, as it starts from neutral atoms. Every run is a single point at a structure that r²SCAN relaxed in our DFT code, in a cell that a learned potential had quenched. A defect's structure is a minimum from a search about one site. It needn't be the lowest there, nor its charge the stable one. The cell has one defect for about 100 O, and a uniform background cancels any charge. Its O are matched to the perfect film's by the least movement, which also names any vacant site, and a distance from the defect is from the nearest of that site and its H. r²SCAN and LAK are meta-GGAs, and HSE06 is a screened hybrid. A quadrupole coupling, as NMR sees it, is C_Q = eQV_zz/h, where V_zz is the largest principal value in size of the electric field gradient at the nucleus, with the atoms at rest and no spin. η is that tensor's asymmetry, from 0 to 1, and near 1 the sign of C_Q means little. Q is 2.85783 for ²H, −25.58 for ¹⁷O, 772 for ¹¹⁵In, 107 for ⁷¹Ga and 122 for ⁶⁷Zn, in mb (Pyykkö, Mol. Phys. 116, 1328, 2018), the last good to 8%. The cores are frozen, so their polarisation is left out. The atoms described are any H, any hydroxyl's O, the nearest metal to any H on metal and, where electrons are trapped, the nearby metal or pair of metals whose spheres gain most s electrons in r²SCAN. Beside an H, those must also match the metals that hold the electrons in our DFT code. If that leaves no O or no metal, the most changed one is added, which is that within 4 Å whose 1s level the defect moves most, up or down. In, Ga and Zn count as bonded to O within 2.65, 2.35 and 2.5 Å, and to H within 2.45, 2.2 and 2.25, and H to O within 1.3.", "film's_making": "The film is modelled by 8 cubic, periodic and stoichiometric cells of 168 atoms, with no surface and no hydrogen of their own. A learned potential cooled each from a melt, at 10 K/ps from 1,900 to 700 K, at no pressure. r²SCAN relaxed the cells to zero pressure, though a cube keeps a shear stress of about 1 GPa, and aged them: it put a vacancy (neutral, and +2) or a proton at each O, or a hydride beside each metal atom, relaxed, undid that and relaxed again, and kept any form that was over 0.04 eV lower with no O–O or metal–metal bond. A wider search can still find lower ones. A sputtered or ALD film isn't made so, and its structure may differ.", "known_errors": "Against PySCF's r²SCAN with all electrons in 11 small molecules, the gradients at In, Ga and Zn were on average 10 to 12% too small with the usual potentials, and 2 to 4% with semicore ones, which free the next s and p shells. With either they were about 4% too small at O, and 3% too large at H. In four cells of amorphous InGaZnO₄, semicore potentials raised In's by 10%, Ga's by 9% and Zn's by 4%. No value here is corrected for that. In five defects' cells with the usual potentials, a cutoff of 600 eV or four k-points moved an element's in r²SCAN by under 1% on average. No larger cell was tried, and no second code has repeated a film.", "lab_check": "Against seven measured couplings of Zn, Ga and O in crystalline oxides and hydroxides, r²SCAN's median miss was 20%, which misses our bar of 15%, LAK's 20% and HSE06's 18%. r²SCAN's were 20 to 26% too small at three Ga, 43% at the one Zn, and up to 17% too large at three O. With semicore potentials, which we tried afterwards, its median miss was 18%. We found none at In or H, or in a film.", "series": "Quadrupole couplings: added H atoms in amorphous InGaZnO₄", "cell": {"name": "cell 4, site 106", "atoms_with_no_defect": "In24 Ga24 Zn24 O96", "side_Å": 12.96, "film's_density_g/cm³": 5.84}, "charge": "+1", "hydrogen_is": "a hydroxyl", "atoms_within_4_Å_of_the_defect_or_described_below,_by_their_numbers_in_this_cell,_xyz_in_Å": "H 168: 0.00 0.00 0.00; O 129: 0.44 -0.78 -0.40; O 90: -0.84 1.06 1.61; Zn 63: 2.21 -0.14 -1.05; Zn 60: 1.52 -1.56 1.28; O 74: -2.41 -0.08 -0.81; In 12: -1.24 -1.84 -1.31; Zn 71: -2.37 -0.06 1.22; O 94: 1.51 1.55 -1.74; O 72: -1.80 -1.99 1.02; O 106: 2.93 -0.18 1.00; O 81: 0.45 -1.35 2.80; Ga 36: 0.01 0.41 3.12; Zn 57: -2.19 1.70 -1.65; Zn 61: -1.23 2.95 1.39; Ga 34: 2.73 1.41 1.85; O 103: 2.05 -3.03 0.19; O 113: 1.40 1.70 3.10; Zn 52: -0.78 -2.83 2.48; O 165: 2.75 2.81 0.70", "about_this_form": ["The film doesn't go back once this defect is undone, so its changes include a lasting rearrangement."], "nuclei": [{"nucleus": "²H of atom 168", "is": "a hydroxyl's H", "neighbours_(and_how_many_O_each_metal_has)": "nearest O at 0.979 and 2.11 Å; its O has Zn at 2.00 Å (4 O), Zn at 2.15 Å (4 O), In at 2.18 Å (6 O)", "C_Q_MHz": {"r²SCAN": 0.257, "LAK": 0.256, "HSE06": 0.258}, "η": {"r²SCAN": 0.07, "LAK": 0.07, "HSE06": 0.07}}, {"nucleus": "¹⁷O of atom 129", "is": "a hydroxyl's O", "neighbours_(and_how_many_O_each_metal_has)": "Zn at 2.00 Å (4 O), Zn at 2.15 Å (4 O), In at 2.18 Å (6 O); H at 0.979 Å", "from_the_defect_Å": 0.98, "in_the_perfect_film": "Ga at 1.92 Å (4 O), Zn at 2.08 Å (4 O), Zn at 2.08 Å (4 O), In at 2.18 Å (5 O)", "moved_from_there_Å": 0.54, "in_the_perfect_film_in_r²SCAN": {"C_Q_MHz": 1.52, "η": 0.93}, "C_Q_MHz": {"r²SCAN": -5.49, "LAK": -5.81, "HSE06": -5.49}, "η": {"r²SCAN": 0.85, "LAK": 0.74, "HSE06": 0.9}}, {"nucleus": "⁶⁷Zn of atom 71", "is": "the most changed metal within 4 Å", "neighbours": "O at 1.92, 1.94, 2.02 and 2.03 Å; nearest metal Ga at 3.06 Å", "from_the_defect_Å": 2.67, "in_the_perfect_film": "O at 1.86, 1.98, 1.98 and 2.08 Å; nearest metal Ga at 2.94 Å", "moved_from_there_Å": 1.21, "in_the_perfect_film_in_r²SCAN": {"C_Q_MHz": -21.6, "η": 0.68}, "C_Q_MHz": {"r²SCAN": 23.3, "LAK": 23.7, "HSE06": 23.7}, "η": {"r²SCAN": 0.55, "LAK": 0.55, "HSE06": 0.57}}], "other_atoms_within_4_Å": {"columns": "the atom (and its neighbours), its distance from the defect in Å, C_Q in MHz in the perfect film in r²SCAN, the same here in r²SCAN, LAK and HSE06, and η here in r²SCAN", "rows": ["O 90 (GaZn2) 2.11 5.15 -3.47 -3.34 -3.60 0.91", "Zn 63 (4 O) 2.45 -19.2 29.7 30.0 30.2 0.94", "Zn 60 (4 O) 2.53 -17.7 -28.4 -28.6 -29.8 0.92", "O 74 (In2Zn2) 2.54 -1.96 1.88 1.85 1.96 0.56", "In 12 (6 O, was 5 O) 2.58 -253 -134 -131 -143 0.15", "O 94 (InGaZn) 2.78 5.27 4.78 4.40 4.98 0.35", "O 72 (InGaZn2) 2.87 -2.15 2.08 2.04 2.15 0.96", "O 106 (GaZn3) 3.10 2.28 2.59 2.40 2.72 0.80", "O 81 (GaZn2) 3.14 5.52 5.02 4.76 5.15 0.63", "Ga 36 (4 O) 3.15 -14.7 18.2 18.2 19.0 0.42", "Zn 57 (4 O) 3.23 16.7 17.0 17.4 17.4 0.76", "Zn 61 (5 O, was 4 O) 3.49 23.4 22.7 23.2 23.2 0.23", "Ga 34 (4 O) 3.58 17.2 16.5 16.6 17.2 0.60", "O 103 (Ga2Zn) 3.66 5.75 5.17 4.78 5.34 0.10", "O 113 (Ga3) 3.80 3.57 3.80 3.56 3.92 0.20", "Zn 52 (4 O) 3.84 19.1 22.8 23.2 23.0 0.00", "O 165 (InGa2) 4.00 5.30 5.01 4.68 5.18 0.59"]}, "run_times": ["r²SCAN ground state, with core levels and field gradients, in VASP, 2 runs (168 to 169 atoms): 973 to 1,881 s each on 16 vCPUs (AMD EPYC, Intel Xeon).", "LAK ground state, with core levels and field gradients, in VASP (169 atoms): 985 s on 16 vCPUs (Intel Xeon).", "HSE06 ground state, with core levels and field gradients, in VASP (169 atoms): 4,050 s on 16 vCPUs (AMD EPYC)."]}